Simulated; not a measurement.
{"formula": "Ra2AcOsO6", "space_group": "Fm-3m", "property": "band gap", "method": {"name": "HSE06, without phonons or spin–orbit coupling", "program": "dft", "known_error": "In our one test on a magnet of a 4d or 5d metal HSE06's gap was about 2 eV wider than the measured one, and in 44 magnetic insulators of 3d metals it missed by 0.7 eV on average."}, "notes": ["Whether the gap is direct is judged in the zone of the magnetic cell, which is twice as large as the crystal's primitive cell and folds its bands.", "Spin–orbit coupling, which is left out, may change this gap.", "The remaining notes are on the crystal's structure and ground state.", "Nearly all the compounds of Ra from which the hull is built are copies of like elements' compounds, so a missing competing phase is likelier than usual.", "The magnetic orders were compared without spin–orbit coupling, which is strong on Os, and can change which is lowest.", "r²SCAN can choose the wrong magnetic order, or give one to a crystal that really has none."], "structure": {"cell": {"a": 8.792}, "sites": [["Ra", "8c", 0.25, 0.25, 0.25], ["Ac", "4a", 0, 0, 0], ["Os", "4b", 0.5, 0.5, 0.5], ["O", "24e", 0.2761, 0, 0]], "relaxed_in": "r²SCAN", "starting_structure": "a guess, made by putting other elements into another crystal's structure, with its cell estimated from like compounds, by learned potentials and a fit to DFT's volumes"}, "values": {"band_gap_eV": 2.13, "gap_type": "indirect", "least_direct_gap_eV": 2.31, "band_gap_with_spin_orbit_eV": null}, "ground_state": {"method": "r²SCAN", "program": "dft", "energy_above_hull_meV_per_atom": 0, "band_gap_eV": 0.97, "band_gap_with_spin_orbit_eV": 0.98, "magnetic_order": "antiferromagnetic"}, "notes_on_the_results": {"notes": ["HSE06 with spin–orbit coupling isn't set up here for magnets. The change that the coupling makes in r²SCAN would leave a gap of 2.14 eV, but what it does to this partly filled shell there needn't hold in HSE06."]}, "run_times": {"this_property": ["HSE06 single point with band energies (20 atoms, 18 k-points, bands at 2 k-points, spin-polarised): 40 s on 32 vCPUs (Intel Xeon)."]}}